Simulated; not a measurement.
{"formula": "Pd", "space_group": "Fm-3m", "property": "relaxed structure and ground state", "method": {"name": "vdW-DF3-opt2", "program": "VASP 6.6.1", "in_general": "The crystal is relaxed with density functional theory in VASP, a plane-wave PAW code, using vdW-DF3-opt2, a nonlocal van der Waals functional, with spin. DFT starts from a learned potential's guess (PET-MAD or PET-OMat) where that lies near the starting structure, and from the starting structure too where the guess goes far. A few collinear magnetic orders are tried wherever a moment survives, and the relaxation keeps the starting symmetry unless such an order lowers it. All this is at 0 K, for perfectly ordered crystals, without zero-point energy, spin–orbit coupling or a Hubbard U. VASP gives the energies, forces and stresses, and our own optimiser moves the atoms and the cell, with the stress corrected for the finite cutoff."}, "caution": "Some of these results are doubtful; see the notes after them.", "values": {"volume_Å3_per_atom": 14.93, "density_g_per_cm3": 11.84, "formation_energy_eV_per_atom": 0.0, "band_gap_eV": 0.0, "magnetic_order": "ferromagnetic", "net_spin_moment_μB_per_formula_unit": 0.13, "largest_atomic_spin_moment_μB": 0.13}, "structure": {"cell": {"a": 3.909}, "sites": [["Pd", "4a", 0, 0, 0]], "relaxed_in": "vdW-DF3-opt2", "starting_structure": "a measured one from the Crystallography Open Database", "before_relaxation": {"space_group": "Fm-3m", "cell": {"a": 3.893}, "sites": [["Pd", "4a", 0, 0, 0]]}}, "measured": ["Measured at an unlisted temperature: a = 3.890 Å (Wyckoff, Crystal Structures, volume 1, 1963; COD 9008478). The relaxed volume is 1.5% larger.", "The calculation began from the structure of COD 9009820 (Ellner, Journal of the Less Common Metals, 1981, doi:10.1016/0022-5088(81)90140-5)."], "notes_on_the_results": {"notes": ["Relaxed Pd: space group Fm-3m, 1 atom in the primitive cell, 14.93 Å³ per atom, 11.84 g/cm³", "Neighbours: Pd has 12 Pd at 2.76 Å [cuboctahedron].", "Formation energy: 0.000 eV per atom, from fcc Pd (space group Fm-3m, ferromagnetic in vdW-DF3-opt2, unlike the real metal).", "Magnetism: undecided, since the lowest states are too close to rank with confidence. The results here are for one of them, which is ferromagnetic, with a net moment of 0.13 μB per formula unit (μ₀M = 0.098 T). The moments within atomic spheres, whose radii are about 0.4 of each atom's shortest bond and so grow with it, are Pd 0.13 μB. DFT often gives a metal weak moments that the real one lacks, so these may not be real.", "This is the lowest state found from four collinear starts. On the structure relaxed from parallel spins, rougher runs with fewer k-points give the states these energies in meV per Pd: parallel (0.4 μB on Pd), −4.5; no moments, 0. With each relaxed and with the full k-points, the best other state lies 0.2 meV per Pd higher.", "Band gap (vdW-DF3-opt2): none, so it is a metal. The density of states at the Fermi level, averaged over about 0.1 eV, is 2.43 per eV per atom. Its spin polarisation is 14%, in favour of the minority spin."]}, "run_times": {"this_calculation": ["VASP, vdW-DF3-opt2 single point, 5 runs (light settings): from 9 s (1 atom, 14×14×14 k-mesh) to 27 s (2 atoms, 1,372 k-points, spin-polarised) on 16 vCPUs, summing to 78 s.", "The learned potential PET-OMat, finite-difference Hessian to precondition DFT's relaxation, 5 runs (1 atom): 5 to 10 s each on 4 vCPUs (AMD EPYC), summing to 41 s.", "VASP, vdW-DF3-opt2 relaxation, 5 runs (1 atom, 3 steps): from 18 s (19×19×19 k-mesh) to 82 s (19×19×19 k-mesh, spin-polarised) on 16 vCPUs, summing to 4.8 min.", "VASP, vdW-DF3-opt2 single point with band energies (1 atom, 19×19×19 k-mesh, bands at 232 k-points, spin-polarised): 47 s on 16 vCPUs (Intel Xeon).", "Together these used 1.9 vCPU-hours."]}}